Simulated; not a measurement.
{"formula": "CdCr2O4", "space_group": "Fd-3m", "property": "the optical frequencies, with the atoms that move in each", "method": {"name": "lattice dynamics at Γ, starting from the crystal as relaxed in revPBE", "program": "our DFT code", "run_in": "revPBE", "as_run": ["Our DFT code calculated the vibrations at Γ by perturbation theory in revPBE, for the relaxed crystal, in its magnetic order and averaged over that order's domains."], "in_general": "The harmonic frequencies at the zone centre of the primitive cell are calculated in the ground state's own method and magnetic order, for a metal or an insulator. They leave out the longitudinal shift, anharmonicity and the rest of the zone, so they can't show that a crystal is stable. Against 15 or more crystals' measurements, r²SCAN's and HSE06's highest frequency was typically 2 or 3% off, more if soft. Our DFT code gives the force constants, or VASP the forces on displaced atoms, from which our own scripts take them. The scripts impose the crystal's symmetry and the acoustic sum rule, and find the modes."}, "notes": ["Our DFT code calculated the vibrations at Γ by perturbation theory in revPBE, for the relaxed crystal, in its magnetic order and averaged over that order's domains."], "values": {"lowest_optical_vibration_at_Γ_in_cm⁻¹": 122, "highest_vibration_at_Γ_without_the_longitudinal_shift_in_cm⁻¹": 630}, "structure": {"origin_choice": 2, "cell": {"a": 8.737}, "sites": [["Cd", "8a", 0.125, 0.125, 0.125], ["Cr", "16d", 0.5, 0.5, 0.5], ["O", "32e", 0.2689, 0.2689, 0.2689]], "relaxed_in": "revPBE", "starting_structure": "a measured one from the Crystallography Open Database"}, "notes_on_the_results": {"notes": ["Optical vibrations at Γ in cm⁻¹, each with the element that has the largest share of its kinetic energy: 122 (×3, 97% Cd), 135 (×3, 51% Cd), 192 (×3, 76% Cr), 263 (×2, 100% Cr), 321 (×3, 82% Cr), 365 (×3, 100% O), 371 (×3, 76% O), 400 (×2, 100% O), 405 (98% Cr), 412 (×3, 67% O), 414 (×2, 100% O), 445 (×3, 98% O), 540 (×3, 99% O), 544 (×3, 84% O), 602 (98% O), 630 (100% O). In a polar crystal these are the transverse frequencies.", "Each element's frequency in cm⁻¹, if one of its atoms moved in every primitive cell, all in step, with the other atoms held, as a root mean square over sites and directions: Cd 147, Cr 298 and O 444. The root mean square of all the frequencies at Γ, with the three acoustic ones as zero, is 376 cm⁻¹."]}, "run_times": {"this_calculation": ["Our DFT code, revPBE DFPT Γ-point phonons with their ground state (28 atoms, 75 k-points, spin-polarised): 12 min on 16 vCPUs (AMD EPYC)."]}}